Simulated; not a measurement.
{"fragment": "Ru(cymene)(tmm)", "formula": "RuC14H20", "covered_by": "O*, 12 in the cell, or 7.5 a nm²", "abbreviations": {"tmm": "trimethylenemethane, C4H6", "cymene": "p-cymene, C10H14"}, "face": "Ru(0001)", "about": "Part of a network of reactions for the thermal atomic layer deposition of Ru on itself. The slab was cut from the crystal at rev-vdW-DF2's lattice (a = 2.711, c = 4.276 Å), and is 6.4 Å thick, with its lowest 50% of atoms held. In rev-vdW-DF2's tests of this slab with Cl, CO and an adatom, a finer k-mesh than the energies' moved an energy of adsorption by up to 0.01 eV (0.5%), a wider cell (where the site was the same) by 0.01 eV (0.6%), and more held layers by 0.07 eV (3.3%), where the percentages are of those energies' mean size.", "method": "Plane-wave PAW DFT in our DFT code. rev-vdW-DF2 made the structures and vibrations, from starts that learned potentials proposed, and r²SCAN+rVV10, optB88-vdW and RPBE are single points on those structures. optB88-vdW is close kin to rev-vdW-DF2, so their agreement shows little. RPBE has no dispersion, so it binds large fragments too weakly, to the slab and to each other. A star marks what is adsorbed. Energies are electronic, with no zero-point energy unless they say so. PET-MAD ran with D3 dispersion. The slab is Ru100, with its lowest 50 atoms held, in a cell of 1.59 nm² by 27.5 Å, with a dipole correction. Its k-mesh is 2×2 shifted for structures and 3×3 shifted for energies, which are extrapolated from a Gaussian smearing of 0.2 eV. Each energy had a search for lower electronic states. rev-vdW-DF2's also tested for a magnet, and the other methods have spin only where it found one. In a bond or a structure the slab's atoms are marked (s) and the layer's (l), and z is from the slab's highest atom under the layer alone. Atoms count as bonded within 1.22 times the sum of their covalent radii plus 0.1 Å, and hollows of different stacking aren't told apart. Wavenumbers are with the slab held still, so by the reduced mass the stretch of a bond to one of its atoms is too low, by up to about half where that atom is much the lighter. The layer is held still too, so the stretch of a heavy atom's bond to one of its light atoms can be several times too low. The layer's copies are spectators, and whatever the equation names is added to them. Every structure has that same count, which stay whole on the slab but are arranged anew, and its energy is taken against the layer alone, as its own search arranged it, which needn't be the lowest way. What is added can squeeze the spectators into the rest of a small cell, which can cost more than on a wide face at this coverage. Only a metal atom that is added, bare or in a complex, may bond to spectators, and not if one of its ligands is their like. Any other bond to one counts as another species, and so as another step. Whether such a layer would form, or last at a process's temperature, isn't tested here.", "the_layer_alone_in_rev-vdW-DF2": {"copies_by_their_bonds": {"O to 3 Ru": 12}}, "known_errors": ["Against 9 binding energies of H, O and small molecules on Ru, Rh and Ir, derived from measurements, the mean absolute error was 0.33 eV (29% of the mean size) in rev-vdW-DF2, 0.49 (43%) in r²SCAN+rVV10, 0.33 (29%) in optB88-vdW and 0.29 (25%) in RPBE. In rev-vdW-DF2, all of them were too strong. RPBE's error is mostly that of NH₃ and two alkanes, which it binds too weakly or not at all. In rev-vdW-DF2, 7 differences between them of over 0.2 eV (0.61 on average) were 25% off, and 100% had the right sign. So rev-vdW-DF2 missed our pass mark (0.2 eV and 25%, with differences under 50% off and 85% right in sign). Trends between faces are barely tested. No measured case had a halogen, a precursor or a large ligand, or was on Mo or a compound.", "In all 26 whole reactions that were checked against tabulated enthalpies (of metal halides, carbonyls and RuO₄), all four methods put the way from the gaseous precursor to the film too far uphill, by a mean 1.6 to 1.9 eV a molecule (47% to 57% of the mean size). Their spread doesn't show this error, and how it's shared among the steps is unknown.", "That check is of clean faces. Among spectators only two values were checked, water's binding among O on Ru and CO's barrier to burning among O on Rh (with 0.44 of a layer, against the measured 0.5), and the mean absolute error was 0.18 eV (20% of the mean size) in rev-vdW-DF2, 0.33 (37%) in r²SCAN+rVV10, 0.18 (21%) in optB88-vdW and 0.27 (30%) in RPBE. These are too few for a pass.", "A lower arrangement may exist. A fragment that is no step's reactant has seldom had such a start.", "Of 161 random states and tops on covered faces, a search twice as long from another seed found one lower by over 0.1 eV for 29 (18%), by 1.12 eV at most, and only a higher one for 25. It found one for 1 of the 2 that had none.", "In 14 random cases with no spin in the narrower cells, VASP's r²SCAN+rVV10 gave the saddles' heights over their two ends within 0.008 eV of this program's on average (1.0% of their mean size), and 0.04 eV at worst."], "search": "The learned potential PET-MAD relaxed 56 starts, and then 32 changes to the lowest. The starts brought the free molecule down onto the layer or into a hole in it, or took its poses from the clean face, so a lower form may lie behind a barrier. Another learned potential relaxed the lowest again. DFT relaxed 5 of the proposed structures.", "reaction": "Ru(cymene)(tmm)(g) → Ru(cymene)(tmm)*", "its_energy_eV": {"covered": {"rev-vdW-DF2": -1.58, "r²SCAN+rVV10": -1.93, "optB88-vdW": -1.73, "RPBE": 0.39, "range": "2.32 eV, 165% of their mean size (0.35 eV without RPBE)", "signs": "differ, but only by RPBE's"}, "clean": {"rev-vdW-DF2": -1.8, "r²SCAN+rVV10": -2.28, "optB88-vdW": -1.74, "RPBE": 1.04}}, "rise_from_the_clean_face_eV": {"rev-vdW-DF2": 0.22, "r²SCAN+rVV10": 0.36, "optB88-vdW": 0.01, "RPBE": -0.65, "range": "1.01 eV, 326% of their mean size (0.35 eV without RPBE)", "signs": "differ, but only by RPBE's"}, "in_rev-vdW-DF2": {"bonded": "C to 1 Ru (×2)", "bonded_on_the_clean_face": "C to 1 Ru (×3); H to 1 Ru", "bonds_to_the_slab_Å": {"C6–Ru(s)": [2.22], "C9–Ru(s)": [2.52]}, "own_bonds_Å": {"Ru1–C2": 2.24, "Ru1–C5": 2.04, "C2–C5": 1.42, "Ru1–C6": 2.34, "C5–C6": 1.46, "Ru1–C9": 2.24, "C5–C9": 1.44, "Ru1–C16": 2.21, "C12–C16": 1.5, "Ru1–C17": 2.24, "C16–C17": 1.43, "Ru1–C19": 2.22, "C17–C19": 1.41, "Ru1–C21": 2.25, "C19–C21": 1.43, "C21–C22": 1.51, "C22–C24": 1.53, "C22–C28": 1.54, "Ru1–C32": 2.2, "C21–C32": 1.42, "Ru1–C34": 2.18, "C16–C34": 1.43, "C32–C34": 1.43}, "bader_charge_e": 0.46, "bader_charges_e": {"Ru1": 0.72, "C2": -0.12, "C5": -0.08, "C6": -0.28, "C9": -0.24, "C12": 0.04, "C16": -0.05, "C17": -0.08, "C19": -0.09, "C21": -0.07, "C22": 0.09, "C24": 0.02, "C28": 0.03, "C32": -0.08, "C34": -0.1}, "work_function_eV": {"the_layer_alone": 6.06, "with_it": 4.09}, "wavenumbers_cm-1": "19 30 37 47 50 67 97 110 120 154 173 180 187 199 225 235 255 294 310 321 337 351 364 387 405 427 430 440 462 518 522 561 622 661 675 698 747 794 800 829 839 854 856 875 888 901 907 916 932 938 943 968 989 991 1015 1032 1035 1074 1088 1136 1147 1186 1198 1259 1280 1284 1291 1305 1351 1353 1358 1368 1376 1379 1396 1427 1433 1439 1439 1448 1452 1454 1461 1470 1510 2648 2762 2920 2940 2941 2948 3001 3007 3012 3015 3027 3031 3042 3077 3083 3092 3098 3105 3109 3132", "to_the_nearest_spectators_Å": ["H18–O(l) 2.36", "H8–O(l) 2.37", "H7–O(l) 2.45"], "structure_Å": "Ru1 0.00 0.00 3.95; C2 1.99 1.03 3.88; H3 1.95 2.09 4.12; H4 2.79 0.45 4.34; C5 1.45 0.59 2.64; C6 0.35 1.38 2.09; H7 -0.63 0.81 2.01; H8 0.26 2.41 2.46; C9 1.41 -0.83 2.41; H10 2.16 -1.49 2.83; H11 0.62 -1.28 1.77; C12 -0.05 -3.27 4.65; H13 -0.58 -4.00 5.27; H14 -0.17 -3.56 3.60; H15 1.02 -3.32 4.90; C16 -0.60 -1.90 4.90; C17 -1.72 -1.42 4.14; H18 -2.12 -2.03 3.33; C19 -2.19 -0.10 4.31; H20 -2.95 0.27 3.61; C21 -1.63 0.79 5.29; C22 -2.19 2.18 5.50; H23 -1.46 2.73 6.12; C24 -2.42 2.97 4.20; H25 -1.48 3.11 3.65; H26 -3.14 2.48 3.53; H27 -2.82 3.96 4.43; C28 -3.50 2.06 6.30; H29 -4.27 1.53 5.71; H30 -3.90 3.06 6.53; H31 -3.36 1.52 7.24; C32 -0.55 0.30 6.06; H33 -0.06 0.97 6.77; C34 -0.03 -1.02 5.87; H35 0.85 -1.35 6.43; Ru(s) 0.10 1.34 -0.11; Ru(s) 1.47 -0.99 -0.10; O(l) -1.35 -2.57 1.17; O(l) -0.05 4.41 1.23; O(l) -2.68 -0.23 1.15"}, "run_times": ["a search for a fragment's layers with the learned potential PET-MAD (137 atoms): 3,325 s on 16 vCPUs (AMD EPYC).", "anneals by molecular dynamics, and relaxations with a learned potential, and not DFT (112 atoms): 113 s on one shared H100.", "relaxations with a learned potential, and not DFT, 2 runs (112 to 147 atoms): 1 to 2 s each on one shared H100.", "rev-vdW-DF2 relaxation of a slab in our DFT code, 9 runs (112 to 147 atoms): 83 to 1,558 s each on 16 vCPUs (AMD EPYC).", "rev-vdW-DF2 single point on a slab in our DFT code, with a search for lower electronic states, 3 runs (112 atoms): 66 to 700 s each on 16 vCPUs (AMD EPYC).", "a search for a fragment's poses with the learned potential PET-MAD (135 atoms): 1,266 s on 16 vCPUs (AMD EPYC).", "a search for a fragment's poses among spectators with the learned potential PET-MAD, 2 runs (147 atoms): 586 to 687 s each on 16 vCPUs (AMD EPYC, Intel Xeon).", "r²SCAN+rVV10 single point on a slab in our DFT code, with a search for lower electronic states, 2 runs (112 to 147 atoms): 411 to 629 s each on 16 vCPUs (AMD EPYC).", "optB88-vdW single point on a slab in our DFT code, with a search for lower electronic states, 2 runs (112 to 147 atoms): 93 to 176 s each on 16 vCPUs (AMD EPYC).", "RPBE single point on a slab in our DFT code, with a search for lower electronic states, 2 runs (112 to 147 atoms): 111 to 162 s each on 16 vCPUs (AMD EPYC).", "a run of our DFT code that needed more memory (147 atoms): 602 s on 16 vCPUs (AMD EPYC).", "rev-vdW-DF2 single point on a slab in our DFT code, with a search for lower electronic states (147 atoms): 723 s on 32 vCPUs (AMD EPYC).", "rev-vdW-DF2 force constants of an adsorbate by finite differences in our DFT code, 6 runs (147 atoms): 1,435 to 2,390 s each on 16 vCPUs (AMD EPYC, Intel Xeon)."]}